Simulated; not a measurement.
{"formula": "ZrTi2Se4", "space_group": "C2/m", "property": "Bader charges", "method": {"name": "r²SCAN, with Bader's analysis of the density", "program": "our DFT code", "known_error": "In our tests on over 100 crystals, our DFT code's and VASP's mean charges of an element differed by 0.01 e in the median, and by about 0.3 e at most, in perchlorates, where our DFT code's match a calculation with all the electrons."}, "notes": ["A Bader charge is not an oxidation state: in a salt it's usually smaller, and in an alloy it also counts how the atoms share the space.", "Our own script averages the atoms' charges, and gives any maximum of the density on a bond between two like atoms of a non-metal or metalloid to those atoms.", "Electrons between the atoms, as in an electride, count as an atom's unless the density has a maximum there.", "The remaining notes are on the crystal's structure and ground state.", "Without a U, r²SCAN can turn an insulating sulfide or selenide with moments into a metal, as r²SCAN did GaV₄S₈ in our tests, though most such metals had no gap in HSE06 either.", "r²SCAN can give a metal moments that are too large, or that the real one lacks, and can choose the wrong order."], "values": {"mean_charges_e": {"Zr": 1.73, "Ti": 1.48, "Se": -1.17}, "mean_basin_volumes_Å3": {"Zr": 14.4, "Ti": 10.9, "Se": 28.3}}, "structure": {"cell": {"a": 13.911, "b": 3.688, "c": 6.583, "beta": 117.8}, "sites": [["Zr", "2a", 0, 0, 0], ["Ti", "4i", 0.2508, 0, 0.2953], ["Se", "4i", 0.1172, 0, 0.4606], ["Se", "4i", 0.361, 0, 0.0269]], "relaxed_in": "r²SCAN", "starting_structure": "a calculated one from the Alexandria database"}, "ground_state": {"method": "r²SCAN", "program": "our DFT code", "energy_above_hull_meV_per_atom": 37, "magnetic_order": "ferromagnetic"}, "run_times": {"this_property": ["Our DFT code, r²SCAN single point with Bader charges (7 atoms, 768 k-points, spin-polarised): 70 s on 16 vCPUs (AMD EPYC)."]}}